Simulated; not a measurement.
{"subject": "A step of wet etching: the Si–N bond of Si(NHSiH₃)₂F–NHSiH₃, attacked in water by water, helped by ethylenediamine, with 3 further water molecules", "context": "The cluster is a free molecule that stands for one site of silicon nitride, with no lattice to hold it. The etchant is met in amine etchants and strippers. Clusters and etchants are crossed systematically, so this needn't be a workable etch, and one step's rate isn't a film's etch rate.", "cluster_smiles": "F[Si:1](N[SiH3])(N[SiH3])[NH:2][SiH3]", "etchant_smiles": "[OH2:3].NCCN", "numbered_atoms": "1 is the centre, 2 leaves it, and 3 or an atom like it attacks. Protons on N, O, S and halogens are free to move, so the names are of the starting forms.", "total_charge": 0, "method": {"search": "A learned potential (OrbMol-v2), with a correction for the solvent that we fitted to DFT, searched at random for the complexes, intermediates and saddles, with protons passing directly or by way of the other molecules. It kept only paths on which the named etchant breaks the named bond, though a water may bind the centre too, and which leave the cluster's other bonds whole. So an attack by another of the molecules, on another bond or on a capping group may be faster. Most of that search ran on a quicker network that we taught to copy the potential, which then refined the lowest. All structures are closed shells, so no path by way of radicals, or of the solid's own electrons and holes, was searched.", "structures_and_vibrations": "B3LYP-D4 in PySCF, in a C-PCM continuum of water with SMD's radii (but at least 2 Å for metals), then converged the lowest candidates, followed each saddle downhill to both its ends by relaxations in short steps, and gave the vibrations, by differences of its forces. Its basis is def2-SVP on H to F, and def2-TZVP on heavier atoms without the main groups' f functions, with diffuse functions on N, chalcogens and halogens. Every structure, vibration and energy here is from DFT or beyond. ", "energies": "Final energies are single points by PySCF, in the def2-TZVPD basis with density fitting, in SMD's continuum of water at 25 °C, with SMD18's radii for Br and I and at least 2 Å for each metal. Elements past Kr have def2's scalar-relativistic core potentials, and there is no other relativity, no spin–orbit coupling and no counterpoise correction. The second continuum is C-PCM, with 1.2 times the van der Waals radii (1.32 Å for H, and at least 2.4 Å for metals) and no surface tensions. The values in a vacuum are on the same structures. There most ions with two or more negative charges don't bind their last electrons, which only the basis holds in. CCSD(T) is a composite estimate of its basis limit in a vacuum, with ωB97M-V's solvation energy added: Hartree–Fock in quadruple zeta, MP2's correlation extrapolated from triple and quadruple zeta (both by PySCF), and Psi4's DLPNO-CCSD(T) less its local MP2 in triple zeta, with its normal cut-offs, but for a tight one on pairs and looser ones on triples. The bases are jun-cc-pV(n+d)Z for H, B to F and Al to Cl, cc-pwCVnZ for the d block, and aug-cc-pwCVnZ less its highest diffuse shell for the heavier p block, with core potentials from Cu on. The d block's outer cores and the heavier p block's d shells are correlated, and other cores are frozen. On 14 small reactions of ours, the local approximation was 0.014 eV (0.6% of their mean size) from canonical CCSD(T) on average, and at most 0.04 eV (3%), and bound every complex a little too weakly.", "charges_and_bond_orders": "Charges, Wiberg's bond orders (both in intrinsic atomic orbitals) and frontier levels are ωB97M-V's in SMD. Atoms are numbered by their lines in that point's own structure, and angles are in degrees.", "free_energies": "A free energy adds to each method's energy the zero-point and thermal terms of a rigid rotor and harmonic oscillator, with Grimme's free-rotor entropy for soft modes, at 1 mol/L. Each state is the lowest arrangement that was found for it, with no symmetry number or entropy of conformers, so values are for one bond. Changes of conformer and of hydrogen bonds, the moves of protons away from an intermediate's centre or within the reactants' and products' complexes, and a metal's uptake of water are all taken to be fast.", "barriers_and_rates": "The barrier is the largest rise in free energy along the path, from the separate reactants, their complex, or any intermediate that is reached before that rise's top. B3LYP-D4, with estimated thermal terms, judges which minima off the path are so reached. But where such a minimum seemed deep enough to raise the barrier, and its way in lay within about 30 kJ/mol of that top, ωB97M-V at 25 °C settles it for all methods. Every method's barrier is along the path that is lowest by ωB97M-V, which needn't be its own lowest. Rates are Eyring's, with no tunnelling or recrossing. The continuum is that of pure water at 25 °C at every temperature, which is a rough stand-in for a hot or concentrated bath, and its own entropy is counted in the energy. Bringing molecules together costs a gas's entropy here, so a barrier from the separate reactants probably grows too fast with temperature, by roughly 15 kJ/mol in 100 K, and these rates give no reliable activation energy."}, "known_errors": "These calculations missed their check against measurements, in every method. On 31 measured rates of molecules in water, ωB97M-V's barriers are 13 kJ/mol (17%) off on average, which is over a hundredfold in rate. It orders 49 of 53 clearly different pairs of molecules' rates rightly, but its differences are about as far off as the measured ones are large. Against 19 etch rates of Si, Ge and their compounds, each taken as one site's barrier, it's 27 kJ/mol (30%) off, and orders only 16 of 21 clear pairs rightly, so it doesn't predict selectivities. Its 22 activation energies are 30 kJ/mol (51%) too low on average. No molecule tested an oxidation, fluoride's attack on Si, or any bond of Si or Ge but Si–O, and nothing tested HfO₂, ZrO₂, a low-k film or any III–V compound but AlN. For Si–N bonds, ωB97M-V's barriers are 38 kJ/mol (40%) too low on average against six etch rates of silicon nitride, and they wrongly make it faster than silica in dilute HF. Water's own path also runs in such a bath, so a barrier above water's doesn't mean that this etchant slows the step. In our own tests, three new searches in place of the one, with an earlier and less thorough way of following them up, moved 102 barriers by 4 kJ/mol (6%) on average, 13 of them by over 10, and by at most 26. Converging and vibrating the structures again in a triple-zeta basis on every atom moved 21 smaller cases' barriers by 1.2 kJ/mol (1.4%) on average, and by at most 4. The forces leave out the grid's response. Adding it, on a finer grid, moved 34 structures' free energies by 0.3 kJ/mol on average (0.4% of a typical barrier), and by at most 3.", "separate_reactants": {"about": "The zero of every level is the cluster alone at 1 mol/L, and the etchant together with its waters at 1 mol/L, each in the continuum.", "cluster": {"centre": "Si2", "centre's_charge": 1.86, "centre's_neighbours": [{"atoms": "Si2–N7", "group": "NH(Si), which leaves", "length_ang": 1.703, "bond_order": 0.79, "charge": -1.2, "hydrogen_bonds_accepted": 0}, {"atoms": "Si2–F1", "group": "F", "length_ang": 1.627, "bond_order": 0.61, "charge": -0.59, "hydrogen_bonds_accepted": 0, "angle_from_the_leaving_atom": 109}, {"atoms": "Si2–N3", "group": "NH(Si)", "length_ang": 1.703, "bond_order": 0.79, "charge": -1.2, "hydrogen_bonds_accepted": 0, "angle_from_the_leaving_atom": 111}, {"atoms": "Si2–N5", "group": "NH(Si)", "length_ang": 1.704, "bond_order": 0.79, "charge": -1.2, "hydrogen_bonds_accepted": 0, "angle_from_the_leaving_atom": 110}], "highest_filled_eV": -10.02, "lowest_empty_eV": 0.86}, "etchant_with_its_waters": {"molecules": "C₂H₈N₂ + 4 H₂O", "highest_filled_eV": -9.673}}, "mechanism": "associative: the centre takes a new group, and the bond breaks afterwards", "lowest_path_found": [{"point": "the reactants' complex", "molecules": "Si₄H₁₂N₃F + C₂H₈N₂ + 4 H₂O", "free_energy_at_25_C_kJ_per_mol": {"ωB97M-V": 24.8, "PBE0-D3(BJ)": 21.8, "r²SCAN-D4": 21.5, "LC-ωPBE-D3(BJ)": 27.4, "ωB97M-V in C-PCM": 26.4}, "energy_without_thermal_terms_by_ωB97M-V_kJ_per_mol": -35.4, "centre": "Si2", "centre's_charge": 1.83, "centre's_neighbours": [{"atoms": "Si2–N7", "group": "NH(Si), which leaves", "length_ang": 1.709, "bond_order": 0.78, "charge": -1.2, "hydrogen_bonds_accepted": 0}, {"atoms": "Si2–F1", "group": "F", "length_ang": 1.638, "bond_order": 0.59, "charge": -0.59, "hydrogen_bonds_accepted": 0, "angle_from_the_leaving_atom": 102}, {"atoms": "Si2–N3", "group": "NH(Si)", "length_ang": 1.697, "bond_order": 0.82, "charge": -1.2, "hydrogen_bonds_accepted": 0, "angle_from_the_leaving_atom": 111}, {"atoms": "Si2–N5", "group": "NH(Si)", "length_ang": 1.714, "bond_order": 0.78, "charge": -1.19, "hydrogen_bonds_accepted": 1, "angle_from_the_leaving_atom": 115}]}, {"point": "saddle 1", "what": "Between the two ends of its descents, Si2–O15 forms.", "unstable_mode_per_cm": "87i", "that_mode_mostly_changes": ["Si2–O15"], "free_energy_at_25_C_kJ_per_mol": {"ωB97M-V": 43.2, "PBE0-D3(BJ)": 48.6, "r²SCAN-D4": 43.4, "LC-ωPBE-D3(BJ)": 49.4, "ωB97M-V in C-PCM": 48.0}, "energy_without_thermal_terms_by_ωB97M-V_kJ_per_mol": -23.0, "centre": "Si2", "centre's_charge": 1.81, "centre's_neighbours": [{"atoms": "Si2–N7", "group": "NH(Si), which leaves", "length_ang": 1.716, "bond_order": 0.77, "charge": -1.19, "hydrogen_bonds_accepted": 0}, {"atoms": "Si2–F1", "group": "F", "length_ang": 1.666, "bond_order": 0.53, "charge": -0.6, "hydrogen_bonds_accepted": 0, "angle_from_the_leaving_atom": 102}, {"atoms": "Si2–N3", "group": "NH(Si)", "length_ang": 1.725, "bond_order": 0.76, "charge": -1.17, "hydrogen_bonds_accepted": 1, "angle_from_the_leaving_atom": 116}, {"atoms": "Si2–N5", "group": "NH(Si)", "length_ang": 1.714, "bond_order": 0.78, "charge": -1.17, "hydrogen_bonds_accepted": 0, "angle_from_the_leaving_atom": 117}, {"atoms": "Si2–O15", "group": "OH₂", "length_ang": 2.482, "bond_order": 0.15, "charge": -0.79, "hydrogen_bonds_accepted": 0, "angle_from_the_leaving_atom": 83}]}, {"point": "intermediate 1", "what": "an adduct", "molecules": "Si₄H₁₄N₃OF + C₂H₈N₂ + 3 H₂O", "free_energy_at_25_C_kJ_per_mol": {"ωB97M-V": 27.9, "PBE0-D3(BJ)": 29.4, "r²SCAN-D4": 18.9, "LC-ωPBE-D3(BJ)": 28.7, "ωB97M-V in C-PCM": 30.5}, "energy_without_thermal_terms_by_ωB97M-V_kJ_per_mol": -45.7, "centre": "Si2", "centre's_charge": 1.77, "centre's_neighbours": [{"atoms": "Si2–N7", "group": "NH(Si), which leaves", "length_ang": 1.737, "bond_order": 0.75, "charge": -1.18, "hydrogen_bonds_accepted": 0}, {"atoms": "Si2–F1", "group": "F", "length_ang": 1.753, "bond_order": 0.43, "charge": -0.61, "hydrogen_bonds_accepted": 0, "angle_from_the_leaving_atom": 90}, {"atoms": "Si2–N3", "group": "NH(Si)", "length_ang": 1.76, "bond_order": 0.7, "charge": -1.16, "hydrogen_bonds_accepted": 1, "angle_from_the_leaving_atom": 120}, {"atoms": "Si2–N5", "group": "NH(Si)", "length_ang": 1.739, "bond_order": 0.75, "charge": -1.17, "hydrogen_bonds_accepted": 0, "angle_from_the_leaving_atom": 122}, {"atoms": "Si2–O15", "group": "OH₂", "length_ang": 1.883, "bond_order": 0.43, "charge": -0.74, "hydrogen_bonds_accepted": 0, "angle_from_the_leaving_atom": 90}]}, {"point": "saddle 2", "what": "Between the two ends of its descents, H41 moves from O15 to N10.", "unstable_mode_per_cm": "376i", "that_mode_mostly_changes": ["N10–H41", "O15–H41"], "free_energy_at_25_C_kJ_per_mol": {"ωB97M-V": 25.9, "PBE0-D3(BJ)": 26.3, "r²SCAN-D4": 14.9, "LC-ωPBE-D3(BJ)": 25.6, "ωB97M-V in C-PCM": 29.2}, "energy_without_thermal_terms_by_ωB97M-V_kJ_per_mol": -44.9, "note": "By ωB97M-V, with the thermal terms, it lies under a neighbouring minimum, and so is no barrier from that side.", "centre": "Si2", "centre's_charge": 1.76, "centre's_neighbours": [{"atoms": "Si2–N7", "group": "NH(Si), which leaves", "length_ang": 1.739, "bond_order": 0.75, "charge": -1.18, "hydrogen_bonds_accepted": 0}, {"atoms": "Si2–F1", "group": "F", "length_ang": 1.763, "bond_order": 0.42, "charge": -0.62, "hydrogen_bonds_accepted": 0, "angle_from_the_leaving_atom": 89}, {"atoms": "Si2–N3", "group": "NH(Si)", "length_ang": 1.763, "bond_order": 0.69, "charge": -1.16, "hydrogen_bonds_accepted": 1, "angle_from_the_leaving_atom": 120}, {"atoms": "Si2–N5", "group": "NH(Si)", "length_ang": 1.741, "bond_order": 0.74, "charge": -1.17, "hydrogen_bonds_accepted": 0, "angle_from_the_leaving_atom": 122}, {"atoms": "Si2–O15", "group": "OH₂", "length_ang": 1.857, "bond_order": 0.46, "charge": -0.77, "hydrogen_bonds_accepted": 0, "angle_from_the_leaving_atom": 90}], "other_changing_bonds": [{"atoms": "N10–H41", "length_ang": 1.409, "bond_order": 0.34}, {"atoms": "O15–H41", "length_ang": 1.131, "bond_order": 0.51}]}, {"point": "intermediate 2", "what": "an adduct", "molecules": "Si₄H₁₃N₃OF⁻ + C₂H₉N₂⁺ + 3 H₂O", "free_energy_at_25_C_kJ_per_mol": {"ωB97M-V": 4.2, "PBE0-D3(BJ)": 11.0, "r²SCAN-D4": 2.0, "LC-ωPBE-D3(BJ)": 6.5, "ωB97M-V in C-PCM": 9.6}, "energy_without_thermal_terms_by_ωB97M-V_kJ_per_mol": -78.5, "centre": "Si2", "centre's_charge": 1.76, "centre's_neighbours": [{"atoms": "Si2–N7", "group": "NH(Si), which leaves", "length_ang": 1.75, "bond_order": 0.73, "charge": -1.17, "hydrogen_bonds_accepted": 0}, {"atoms": "Si2–F1", "group": "F", "length_ang": 1.821, "bond_order": 0.38, "charge": -0.62, "hydrogen_bonds_accepted": 1, "angle_from_the_leaving_atom": 86}, {"atoms": "Si2–N3", "group": "NH(Si)", "length_ang": 1.767, "bond_order": 0.68, "charge": -1.16, "hydrogen_bonds_accepted": 1, "angle_from_the_leaving_atom": 120}, {"atoms": "Si2–N5", "group": "NH(Si)", "length_ang": 1.747, "bond_order": 0.74, "charge": -1.18, "hydrogen_bonds_accepted": 0, "angle_from_the_leaving_atom": 120}, {"atoms": "Si2–O9", "group": "OH", "length_ang": 1.776, "bond_order": 0.54, "charge": -0.89, "hydrogen_bonds_accepted": 1, "angle_from_the_leaving_atom": 94}]}, {"point": "saddle 3", "what": "Between the two ends of its descents, H38 moves from N13 to N7.", "unstable_mode_per_cm": "894i", "that_mode_mostly_changes": ["N13–H38", "N7–H38"], "free_energy_at_25_C_kJ_per_mol": {"ωB97M-V": 32.3, "PBE0-D3(BJ)": 29.1, "r²SCAN-D4": 20.1, "LC-ωPBE-D3(BJ)": 25.7, "ωB97M-V in C-PCM": 39.4}, "energy_without_thermal_terms_by_ωB97M-V_kJ_per_mol": -34.6, "centre": "Si2", "centre's_charge": 1.76, "centre's_neighbours": [{"atoms": "Si2–N7", "group": "NH₂(Si), which leaves", "length_ang": 1.842, "bond_order": 0.56, "charge": -1.02, "hydrogen_bonds_accepted": 0}, {"atoms": "Si2–F1", "group": "F", "length_ang": 1.792, "bond_order": 0.4, "charge": -0.62, "hydrogen_bonds_accepted": 0, "angle_from_the_leaving_atom": 86}, {"atoms": "Si2–N3", "group": "NH(Si)", "length_ang": 1.744, "bond_order": 0.75, "charge": -1.15, "hydrogen_bonds_accepted": 1, "angle_from_the_leaving_atom": 117}, {"atoms": "Si2–N5", "group": "NH(Si)", "length_ang": 1.738, "bond_order": 0.76, "charge": -1.17, "hydrogen_bonds_accepted": 0, "angle_from_the_leaving_atom": 115}, {"atoms": "Si2–O14", "group": "OH", "length_ang": 1.744, "bond_order": 0.58, "charge": -0.87, "hydrogen_bonds_accepted": 2, "angle_from_the_leaving_atom": 92}], "other_changing_bonds": [{"atoms": "N7–H38", "length_ang": 1.235, "bond_order": 0.49}, {"atoms": "N13–H38", "length_ang": 1.388, "bond_order": 0.36}]}, {"point": "intermediate 3", "what": "an adduct", "molecules": "Si₄H₁₄N₃OF + C₂H₈N₂ + 3 H₂O", "free_energy_at_25_C_kJ_per_mol": {"ωB97M-V": 10.0, "PBE0-D3(BJ)": 14.8, "r²SCAN-D4": 5.1, "LC-ωPBE-D3(BJ)": 11.1, "ωB97M-V in C-PCM": 14.7}, "energy_without_thermal_terms_by_ωB97M-V_kJ_per_mol": -64.2, "note": "It's the same molecule as intermediate 4, but for its conformer and any protons away from the centre, with a like group named as the one that leaves. So no saddle need be crossed between them.", "centre": "Si2", "centre's_charge": 1.77, "centre's_neighbours": [{"atoms": "Si2–N7", "group": "NH₂(Si), which leaves", "length_ang": 2.037, "bond_order": 0.4, "charge": -0.94, "hydrogen_bonds_accepted": 0}, {"atoms": "Si2–F1", "group": "F", "length_ang": 1.733, "bond_order": 0.46, "charge": -0.62, "hydrogen_bonds_accepted": 0, "angle_from_the_leaving_atom": 180}, {"atoms": "Si2–N3", "group": "NH(Si)", "length_ang": 1.735, "bond_order": 0.75, "charge": -1.18, "hydrogen_bonds_accepted": 0, "angle_from_the_leaving_atom": 90}, {"atoms": "Si2–N5", "group": "NH(Si)", "length_ang": 1.736, "bond_order": 0.76, "charge": -1.17, "hydrogen_bonds_accepted": 0, "angle_from_the_leaving_atom": 89}, {"atoms": "Si2–O16", "group": "OH", "length_ang": 1.67, "bond_order": 0.69, "charge": -0.89, "hydrogen_bonds_accepted": 2, "angle_from_the_leaving_atom": 87}]}, {"point": "saddle 4", "what": "Between the two ends of its descents, Si2–N7 breaks and H32 moves from O16 to N10.", "unstable_mode_per_cm": "816i", "that_mode_mostly_changes": ["N10–H32", "O16–H32"], "free_energy_at_25_C_kJ_per_mol": {"ωB97M-V": 16.1, "PBE0-D3(BJ)": 16.4, "r²SCAN-D4": 4.9, "LC-ωPBE-D3(BJ)": 14.6, "ωB97M-V in C-PCM": 24.0}, "energy_without_thermal_terms_by_ωB97M-V_kJ_per_mol": -45.2, "centre": "Si2", "centre's_charge": 1.78, "centre's_neighbours": [{"atoms": "Si2–N7", "group": "NH₂(Si), which leaves", "length_ang": 2.147, "bond_order": 0.33, "charge": -0.94, "hydrogen_bonds_accepted": 0}, {"atoms": "Si2–F1", "group": "F", "length_ang": 1.724, "bond_order": 0.47, "charge": -0.62, "hydrogen_bonds_accepted": 0, "angle_from_the_leaving_atom": 177}, {"atoms": "Si2–N3", "group": "NH(Si)", "length_ang": 1.737, "bond_order": 0.74, "charge": -1.18, "hydrogen_bonds_accepted": 0, "angle_from_the_leaving_atom": 88}, {"atoms": "Si2–N5", "group": "NH(Si)", "length_ang": 1.736, "bond_order": 0.75, "charge": -1.18, "hydrogen_bonds_accepted": 0, "angle_from_the_leaving_atom": 88}, {"atoms": "Si2–O16", "group": "OH", "length_ang": 1.641, "bond_order": 0.77, "charge": -0.94, "hydrogen_bonds_accepted": 2, "angle_from_the_leaving_atom": 87}], "other_changing_bonds": [{"atoms": "N10–H32", "length_ang": 1.298, "bond_order": 0.42}, {"atoms": "O16–H32", "length_ang": 1.204, "bond_order": 0.42}], "other_imaginary_modes_counted_as_real_per_cm": ["30i"]}, {"point": "the products' complex", "molecules": "Si₃H₈N₂OF⁻ + C₂H₉N₂⁺ + SiH₅N + 3 H₂O", "free_energy_at_25_C_kJ_per_mol": {"ωB97M-V": -15.0, "PBE0-D3(BJ)": -19.9, "r²SCAN-D4": -24.1, "LC-ωPBE-D3(BJ)": -15.0, "ωB97M-V in C-PCM": -11.2}, "energy_without_thermal_terms_by_ωB97M-V_kJ_per_mol": -77.4, "centre": "Si2", "centre's_charge": 1.83, "centre's_neighbours": [{"atoms": "Si2–N7", "group": "NH₂(Si), which leaves", "length_ang": 3.749, "bond_order": 0, "charge": -1.01, "hydrogen_bonds_accepted": 1}, {"atoms": "Si2–F1", "group": "F", "length_ang": 1.649, "bond_order": 0.56, "charge": -0.6, "hydrogen_bonds_accepted": 0}, {"atoms": "Si2–N3", "group": "NH(Si)", "length_ang": 1.721, "bond_order": 0.75, "charge": -1.19, "hydrogen_bonds_accepted": 0}, {"atoms": "Si2–N5", "group": "NH(Si)", "length_ang": 1.724, "bond_order": 0.74, "charge": -1.2, "hydrogen_bonds_accepted": 0}, {"atoms": "Si2–O14", "group": "O", "length_ang": 1.584, "bond_order": 0.98, "charge": -1.06, "hydrogen_bonds_accepted": 3}]}], "barrier": {"at_25_C_kJ_per_mol": {"ωB97M-V": 43.2, "PBE0-D3(BJ)": 48.6, "r²SCAN-D4": 43.4, "LC-ωPBE-D3(BJ)": 49.4, "ωB97M-V in C-PCM": 48.0}, "range_over_the_methods_kJ_per_mol": 6.2, "that_range_as_percent_of_ωB97M-V's_barrier": 14, "by_ωB97M-V_it_runs": "from the separate reactants to saddle 1", "its_parts_by_ωB97M-V_kJ_per_mol": {"energy_in_a_vacuum": -30.9, "the_continuum": 7.9, "zero_point_energy": 9.1, "thermal_enthalpy": -1.0, "minus_T_times_entropy": 58.1}, "the_same_rise_by_the_structures'_B3LYP-D4_kJ_per_mol": 53.3}, "rates": [{"celsius": 25, "barrier_by_ωB97M-V_kJ_per_mol": 43.2, "log10_of_the_rate_per_second_with_1_mol_per_L_of_etchant": {"ωB97M-V": 5.2, "PBE0-D3(BJ)": 4.3, "r²SCAN-D4": 5.2, "LC-ωPBE-D3(BJ)": 4.1, "ωB97M-V in C-PCM": 4.4}, "log10_of_the_dilute_rate_constant_from_the_separate_reactants_by_ωB97M-V_L_per_mol_s": 5.2}, {"celsius": 80, "barrier_by_ωB97M-V_kJ_per_mol": 54.1, "log10_of_the_rate_per_second_with_1_mol_per_L_of_etchant": {"ωB97M-V": 4.9, "PBE0-D3(BJ)": 4.1, "r²SCAN-D4": 4.8, "LC-ωPBE-D3(BJ)": 3.9, "ωB97M-V in C-PCM": 4.2}}], "another_path": {"mechanism": "associative: the centre takes a new group, and the bond breaks afterwards", "points": ["the reactants' complex", "saddle 1", "intermediate 1", "saddle 2", "intermediate 2", {"point": "saddle 5", "what": "Between the two ends of its descents, H30 moves from N13 to N5.", "unstable_mode_per_cm": "891i", "that_mode_mostly_changes": ["N13–H30", "N5–H30"], "free_energy_at_25_C_kJ_per_mol": {"ωB97M-V": 33.2, "PBE0-D3(BJ)": 31.5, "r²SCAN-D4": 20.7, "LC-ωPBE-D3(BJ)": 30.2, "ωB97M-V in C-PCM": 38.0}, "energy_without_thermal_terms_by_ωB97M-V_kJ_per_mol": -36.1, "centre": "Si2", "centre's_charge": 1.77, "centre's_neighbours": [{"atoms": "Si2–N7", "group": "NH(Si), which leaves", "length_ang": 1.739, "bond_order": 0.75, "charge": -1.17, "hydrogen_bonds_accepted": 0}, {"atoms": "Si2–F1", "group": "F", "length_ang": 1.803, "bond_order": 0.39, "charge": -0.63, "hydrogen_bonds_accepted": 0, "angle_from_the_leaving_atom": 87}, {"atoms": "Si2–N3", "group": "NH(Si)", "length_ang": 1.735, "bond_order": 0.77, "charge": -1.17, "hydrogen_bonds_accepted": 0, "angle_from_the_leaving_atom": 125}, {"atoms": "Si2–N5", "group": "NH₂(Si)", "length_ang": 1.846, "bond_order": 0.56, "charge": -1.02, "hydrogen_bonds_accepted": 0, "angle_from_the_leaving_atom": 114}, {"atoms": "Si2–O9", "group": "OH", "length_ang": 1.741, "bond_order": 0.6, "charge": -0.92, "hydrogen_bonds_accepted": 1, "angle_from_the_leaving_atom": 96}], "other_changing_bonds": [{"atoms": "N5–H30", "length_ang": 1.237, "bond_order": 0.49}, {"atoms": "N13–H30", "length_ang": 1.385, "bond_order": 0.36}]}, {"point": "intermediate 4", "what": "an adduct", "molecules": "Si₄H₁₄N₃OF + C₂H₈N₂ + 3 H₂O", "free_energy_at_25_C_kJ_per_mol": {"ωB97M-V": 10.5, "PBE0-D3(BJ)": 13.7, "r²SCAN-D4": 5.6, "LC-ωPBE-D3(BJ)": 9.8, "ωB97M-V in C-PCM": 13.3}, "energy_without_thermal_terms_by_ωB97M-V_kJ_per_mol": -56.6, "note": "It's the same molecule as intermediate 3, but for its conformer and any protons away from the centre, with a like group named as the one that leaves. So no saddle need be crossed between them.", "centre": "Si2", "centre's_charge": 1.77, "centre's_neighbours": [{"atoms": "Si2–N7", "group": "NH(Si), which leaves", "length_ang": 1.737, "bond_order": 0.75, "charge": -1.17, "hydrogen_bonds_accepted": 0}, {"atoms": "Si2–F1", "group": "F", "length_ang": 1.74, "bond_order": 0.45, "charge": -0.62, "hydrogen_bonds_accepted": 0, "angle_from_the_leaving_atom": 89}, {"atoms": "Si2–N3", "group": "NH₂(Si)", "length_ang": 2.002, "bond_order": 0.43, "charge": -0.96, "hydrogen_bonds_accepted": 0, "angle_from_the_leaving_atom": 91}, {"atoms": "Si2–N5", "group": "NH(Si)", "length_ang": 1.736, "bond_order": 0.76, "charge": -1.17, "hydrogen_bonds_accepted": 0, "angle_from_the_leaving_atom": 124}, {"atoms": "Si2–O14", "group": "OH", "length_ang": 1.679, "bond_order": 0.68, "charge": -0.88, "hydrogen_bonds_accepted": 2, "angle_from_the_leaving_atom": 118}], "imaginary_modes_counted_as_real_per_cm": ["11i"]}, "intermediate 3", "saddle 4", "the products' complex"], "barrier_at_25_C_kJ_per_mol": {"ωB97M-V": 43.2, "PBE0-D3(BJ)": 48.6, "r²SCAN-D4": 43.4, "LC-ωPBE-D3(BJ)": 49.4, "ωB97M-V in C-PCM": 48.0}}, "a_third_path": {"mechanism": "associative: the centre takes a new group, and the bond breaks afterwards", "points": ["the reactants' complex", {"point": "saddle 6", "what": "Between the two ends of its descents, Si2–O16 forms and H43 moves from O16 to N13.", "unstable_mode_per_cm": "90i", "that_mode_mostly_changes": ["Si2–O16"], "free_energy_at_25_C_kJ_per_mol": {"ωB97M-V": 46.0, "PBE0-D3(BJ)": 52.5, "r²SCAN-D4": 45.5, "LC-ωPBE-D3(BJ)": 50.1, "ωB97M-V in C-PCM": 49.6}, "energy_without_thermal_terms_by_ωB97M-V_kJ_per_mol": -13.0, "centre": "Si2", "centre's_charge": 1.8, "centre's_neighbours": [{"atoms": "Si2–N7", "group": "NH(Si), which leaves", "length_ang": 1.722, "bond_order": 0.76, "charge": -1.18, "hydrogen_bonds_accepted": 0}, {"atoms": "Si2–F1", "group": "F", "length_ang": 1.67, "bond_order": 0.53, "charge": -0.6, "hydrogen_bonds_accepted": 0, "angle_from_the_leaving_atom": 100}, {"atoms": "Si2–N3", "group": "NH(Si)", "length_ang": 1.715, "bond_order": 0.78, "charge": -1.18, "hydrogen_bonds_accepted": 0, "angle_from_the_leaving_atom": 116}, {"atoms": "Si2–N5", "group": "NH(Si)", "length_ang": 1.719, "bond_order": 0.77, "charge": -1.18, "hydrogen_bonds_accepted": 0, "angle_from_the_leaving_atom": 117}, {"atoms": "Si2–O16", "group": "OH₂", "length_ang": 2.43, "bond_order": 0.17, "charge": -0.75, "hydrogen_bonds_accepted": 1, "angle_from_the_leaving_atom": 85}]}, "intermediate 2", "saddle 3", "intermediate 3", "saddle 4", "the products' complex"], "barrier_at_25_C_kJ_per_mol": {"ωB97M-V": 46.0, "PBE0-D3(BJ)": 52.5, "r²SCAN-D4": 45.5, "LC-ωPBE-D3(BJ)": 50.1, "ωB97M-V in C-PCM": 49.6}}, "net_reaction": {"about": "That bond's reaction with the neutral reagent, between separate molecules in the continuum with no explicit water, each at 1 mol/L but for water, which is pure. Against eight measured equilibria, ωB97M-V's net reactions are 28 kJ/mol (109%) too favourable for the four in which HF replaces a borate's OH, and 6 (47%) off on average for the rest.", "smiles": "F[Si](N[SiH3])(N[SiH3])N[SiH3] + O >> N[SiH3] + O[Si](F)(N[SiH3])N[SiH3]", "free_energy_at_25_C_kJ_per_mol": {"ωB97M-V": -34.7, "PBE0-D3(BJ)": -30.3, "r²SCAN-D4": -37.9, "LC-ωPBE-D3(BJ)": -27.7, "CCSD(T)": -34.3, "ωB97M-V in C-PCM": -39.2}, "energy_without_thermal_terms_by_ωB97M-V_kJ_per_mol": -17.3}, "other_saddles_or_held_points": {"about": "These are the structures' own B3LYP-D4 energies, with no thermal terms, above the reactants' complex. None is on the paths above.", "list": [{"between": ["the products' complex", "an adduct"], "is_a_saddle": true, "energy_kJ_per_mol": -9.0, "changing_bonds_ang": ["Si–N 2.30"]}]}, "starts_in_the_search": 10449, "series": ["SiF–NHSiH₃, with F or NHSiH₃ on the centre, in which what changes is the number of NHSiH₃ groups on the centre", "Si(NHSiH₃)₂F–NHSiH₃ with each etchant"], "structures_ang": {"the separate cluster": ["F 2.335 0.497 1.567", "Si 1.005 0.212 0.675", "N 0.763 -1.472 0.594", "Si -0.725 -2.318 0.884", "N 1.253 0.856 -0.883", "Si 0.947 0.055 -2.392", "N -0.323 0.971 1.425", "Si -1.495 1.994 0.653", "H 1.566 -2.056 0.354", "H -1.124 -2.294 2.315", "H -0.524 -3.727 0.468", "H -1.836 -1.725 0.099", "H 1.613 1.810 -0.951", "H 1.922 -1.033 -2.667", "H 1.054 1.072 -3.465", "H -0.410 -0.544 -2.410", "H -0.460 0.817 2.426", "H -0.924 3.302 0.241", "H -2.584 2.236 1.629", "H -2.053 1.347 -0.560"], "the reactants' complex": ["F -0.180 -2.877 2.675", "Si -0.638 -1.721 1.609", "N 0.009 -2.029 0.071", "Si -0.590 -3.170 -1.087", "N -0.057 -0.223 2.206", "Si -0.237 0.368 3.832", "N -2.337 -1.898 1.607", "Si -3.556 -1.040 0.721", "O -1.296 2.043 0.647", "N 1.757 -0.373 -3.144", "C 1.374 1.031 -3.357", "C 0.678 1.625 -2.134", "N -0.570 0.967 -1.730", "O 2.412 1.189 1.226", "O 2.693 -0.946 -0.596", "O 0.972 3.501 0.953", "H 0.956 -1.664 -0.127", "H -0.863 -4.498 -0.478", "H -1.855 -2.709 -1.716", "H 0.440 -3.322 -2.143", "H 0.798 0.133 1.750", "H -1.484 -0.208 4.389", "H 0.901 -0.013 4.709", "H -0.329 1.849 3.822", "H -2.697 -2.538 2.318", "H -2.928 -0.441 -0.476", "H -4.186 0.045 1.519", "H -4.629 -1.981 0.311", "H -1.035 1.303 1.229", "H -1.108 1.672 -0.278", "H 2.396 -0.678 -3.880", "H 0.939 -0.981 -3.223", "H 0.723 1.152 -4.245", "H 2.291 1.612 -3.548", "H 1.364 1.598 -1.274", "H 0.459 2.686 -2.337", "H -0.404 -0.001 -1.448", "H -1.242 0.945 -2.501", "H 3.073 1.286 1.927", "H 1.968 2.072 1.151", "H 2.397 -0.691 -1.520", "H 2.623 -0.132 -0.056", "H 0.904 4.015 1.771", "H 0.093 3.042 0.860"], "saddle 1": ["F -1.123 0.284 3.220", "Si -0.547 -0.402 1.814", "N 0.625 -1.439 2.538", "Si 0.688 -1.879 4.218", "N -0.077 1.068 1.068", "Si -0.020 2.633 1.795", "N -1.947 -1.176 1.193", "Si -3.445 -0.423 0.789", "O 3.164 0.115 2.052", "N -1.278 -1.462 -2.287", "C -0.776 -0.995 -3.589", "C 0.206 0.163 -3.422", "N -0.334 1.359 -2.760", "O 2.789 0.199 -0.712", "O 0.521 -1.405 -0.189", "O 1.907 2.528 -1.794", "H 1.036 -2.118 1.898", "H -0.601 -2.408 4.738", "H 1.721 -2.935 4.357", "H 1.069 -0.717 5.058", "H 0.314 1.007 0.132", "H 0.603 3.556 0.812", "H -1.369 3.159 2.134", "H 0.788 2.661 3.042", "H -1.801 -2.111 0.811", "H -3.583 0.812 1.596", "H -4.581 -1.338 1.071", "H -3.544 -0.038 -0.649", "H 2.330 -0.337 2.293", "H 3.101 0.193 1.074", "H -1.702 -2.387 -2.382", "H -2.026 -0.852 -1.953", "H -1.600 -0.693 -4.265", "H -0.246 -1.829 -4.075", "H 1.072 -0.188 -2.840", "H 0.584 0.463 -4.412", "H -0.827 1.111 -1.899", "H -1.015 1.831 -3.358", "H 2.509 1.070 -1.103", "H 3.500 -0.128 -1.284", "H -0.099 -1.416 -0.980", "H 1.320 -0.907 -0.466", "H 1.668 3.166 -1.104", "H 1.025 2.207 -2.178"], "intermediate 1": ["F -1.122 -0.150 2.855", "Si -0.458 -0.607 1.298", "N 0.866 -1.434 2.112", "Si 0.825 -1.903 3.782", "N -0.265 1.076 0.907", "Si -0.566 2.417 1.943", "N -1.917 -1.476 0.935", "Si -3.356 -1.504 1.879", "O 3.025 0.445 1.918", "N -1.439 -0.812 -2.317", "C -0.871 -0.531 -3.651", "C 0.296 0.448 -3.562", "N -0.021 1.769 -3.003", "O 2.615 0.059 -0.803", "O 0.251 -1.115 -0.371", "O 2.334 2.575 -1.938", "H 1.383 -2.085 1.520", "H -0.400 -2.642 4.185", "H 1.984 -2.810 4.004", "H 0.980 -0.739 4.688", "H 0.161 1.307 0.013", "H -0.176 3.643 1.193", "H -1.994 2.569 2.328", "H 0.225 2.400 3.203", "H -1.941 -2.049 0.095", "H -3.935 -0.154 2.110", "H -3.206 -2.148 3.211", "H -4.360 -2.298 1.118", "H 2.273 -0.182 2.074", "H 3.801 0.003 2.294", "H -2.046 -1.634 -2.360", "H -2.043 -0.044 -2.014", "H -1.645 -0.144 -4.338", "H -0.501 -1.479 -4.069", "H 1.092 -0.003 -2.949", "H 0.714 0.595 -4.570", "H -0.547 1.687 -2.131", "H -0.605 2.307 -3.646", "H 2.542 0.954 -1.217", "H 2.884 0.235 0.129", "H -0.414 -0.991 -1.203", "H 1.127 -0.681 -0.598", "H 1.463 2.392 -2.418", "H 2.985 2.735 -2.637"], "saddle 2": ["F -1.115 -0.169 2.850", "Si -0.458 -0.621 1.277", "N 0.871 -1.441 2.094", "Si 0.828 -1.917 3.762", "N -0.283 1.071 0.907", "Si -0.590 2.396 1.960", "N -1.925 -1.492 0.939", "Si -3.353 -1.508 1.898", "O 3.006 0.461 1.920", "N -1.432 -0.780 -2.280", "C -0.855 -0.536 -3.620", "C 0.316 0.439 -3.553", "N 0.006 1.779 -3.039", "O 2.616 0.075 -0.806", "O 0.221 -1.110 -0.381", "O 2.363 2.590 -1.973", "H 1.394 -2.086 1.500", "H -0.395 -2.659 4.163", "H 1.988 -2.824 3.982", "H 0.985 -0.759 4.675", "H 0.132 1.314 0.011", "H -0.218 3.635 1.221", "H -2.016 2.534 2.357", "H 0.211 2.377 3.213", "H -1.956 -2.075 0.107", "H -3.923 -0.154 2.128", "H -3.199 -2.148 3.232", "H -4.371 -2.298 1.150", "H 2.261 -0.176 2.067", "H 3.785 0.026 2.297", "H -2.059 -1.587 -2.309", "H -2.016 0.009 -1.989", "H -1.629 -0.165 -4.313", "H -0.491 -1.498 -4.010", "H 1.106 0.003 -2.923", "H 0.739 0.550 -4.563", "H -0.524 1.733 -2.165", "H -0.572 2.301 -3.701", "H 2.552 0.966 -1.226", "H 2.876 0.254 0.127", "H -0.486 -0.968 -1.252", "H 1.095 -0.683 -0.606", "H 1.496 2.406 -2.458", "H 3.022 2.734 -2.668"], "intermediate 2": ["F 1.285 1.773 0.571", "Si -0.236 1.159 1.361", "N 0.430 -0.474 1.248", "Si 0.036 -1.738 2.364", "N 0.176 2.150 2.738", "Si 1.610 3.069 2.970", "N -1.093 1.855 0.002", "Si -0.573 3.152 -0.999", "O -1.702 0.462 2.082", "N 1.840 -2.422 -1.348", "C 0.737 -2.972 -2.150", "C -0.621 -2.756 -1.501", "N -0.908 -1.325 -1.223", "O -3.273 -0.882 0.326", "O 0.054 0.220 -3.469", "O 2.112 0.327 -1.678", "H 1.399 -0.509 0.937", "H -0.012 -1.318 3.789", "H 1.113 -2.762 2.242", "H -1.244 -2.415 2.041", "H -0.441 2.090 3.546", "H 2.866 2.270 2.915", "H 1.774 4.201 2.021", "H 1.534 3.657 4.338", "H -2.096 1.680 -0.015", "H 0.460 2.792 -2.003", "H -1.764 3.627 -1.758", "H -0.042 4.319 -0.243", "H -2.271 1.094 2.543", "H -0.303 -0.964 -0.448", "H 2.730 -2.681 -1.778", "H 1.848 -2.844 -0.417", "H 0.837 -4.058 -2.322", "H 0.756 -2.486 -3.138", "H -1.409 -3.137 -2.165", "H -0.692 -3.295 -0.545", "H -0.755 -0.729 -2.060", "H -1.880 -1.193 -0.873", "H -2.738 -0.379 0.999", "H -3.915 -0.240 -0.012", "H -0.291 1.101 -3.676", "H 0.836 0.382 -2.880", "H 1.997 -0.639 -1.439", "H 1.831 0.838 -0.893"], "saddle 3": ["F -0.912 -1.104 2.072", "Si -0.795 -0.471 0.400", "N -2.450 0.052 0.566", "Si -3.566 -0.495 1.773", "N -0.264 -2.059 -0.066", "Si -0.018 -3.424 0.957", "N 0.518 0.636 1.065", "Si 0.636 0.954 2.810", "O -0.945 2.867 -1.571", "N 1.777 0.268 -2.495", "C 2.735 1.069 -1.718", "C 3.532 0.222 -0.734", "N 2.671 -0.563 0.174", "O -0.647 0.215 -1.197", "O -2.423 -0.682 -3.040", "O -2.049 3.000 1.004", "H -2.881 0.388 -0.295", "H -3.285 0.074 3.114", "H -4.912 -0.014 1.356", "H -3.647 -1.972 1.909", "H -0.112 -2.212 -1.061", "H 1.024 -3.203 1.994", "H 0.457 -4.535 0.086", "H -1.242 -3.905 1.650", "H 0.526 1.514 0.535", "H 1.285 -0.195 3.473", "H -0.666 1.276 3.426", "H 1.523 2.138 2.942", "H 2.261 -1.364 -0.313", "H -1.614 2.998 -2.259", "H 2.243 -0.541 -2.915", "H 1.423 0.821 -3.278", "H 3.465 1.594 -2.362", "H 2.171 1.845 -1.176", "H 4.211 -0.452 -1.285", "H 4.156 0.889 -0.122", "H 3.224 -0.949 0.943", "H 1.566 0.106 0.684", "H -2.700 -1.555 -2.726", "H -0.869 1.879 -1.469", "H 0.249 0.114 -1.638", "H -1.773 -0.367 -2.359", "H -1.668 3.107 0.104", "H -2.215 2.036 1.043"], "intermediate 3": ["F 1.862 -0.543 -0.714", "Si 0.312 -1.226 -0.347", "N 0.571 -2.460 -1.539", "Si 1.904 -2.547 -2.628", "N 0.786 -1.429 1.310", "Si 2.392 -1.272 1.922", "N -1.506 -2.032 0.096", "Si -2.848 -1.934 -1.091", "O -2.346 1.586 0.713", "N 0.656 2.531 -0.780", "C 1.498 2.843 0.387", "C 0.852 2.453 1.710", "N -0.431 3.143 1.929", "O -0.980 0.388 -3.540", "O -2.566 -0.529 2.402", "O -0.509 0.153 -0.813", "H -0.109 -3.209 -1.647", "H 3.219 -2.763 -1.969", "H 1.658 -3.715 -3.518", "H 2.035 -1.345 -3.495", "H 0.107 -1.776 1.984", "H 3.375 -2.140 1.222", "H 2.927 0.113 1.887", "H 2.352 -1.697 3.348", "H -1.351 -3.010 0.368", "H -3.349 -0.549 -1.109", "H -3.918 -2.858 -0.648", "H -2.342 -2.350 -2.414", "H -1.796 1.044 0.104", "H -1.690 2.236 1.108", "H -0.150 3.159 -0.813", "H 0.033 1.031 -0.815", "H 1.764 3.917 0.416", "H 2.439 2.281 0.289", "H 0.663 1.369 1.727", "H 1.582 2.668 2.511", "H -0.730 3.015 2.898", "H -0.319 4.153 1.803", "H 1.179 2.703 -1.640", "H -0.830 0.268 -2.573", "H -1.874 -0.442 3.075", "H -2.509 0.308 1.869", "H -1.832 -1.566 0.967", "H -0.179 0.032 -3.951"], "saddle 4": ["F 1.807 -0.571 -0.587", "Si 0.240 -1.254 -0.361", "N 0.489 -2.319 -1.710", "Si 1.936 -2.441 -2.641", "N 0.648 -1.698 1.267", "Si 2.179 -1.452 2.024", "N -1.658 -2.213 -0.065", "Si -1.782 -3.983 0.140", "O -2.545 0.878 1.064", "N 0.564 2.303 -1.006", "C 1.635 2.608 -0.032", "C 1.112 2.712 1.393", "N 0.226 3.873 1.570", "O -2.526 0.064 -2.488", "O -2.274 3.608 0.357", "O -0.607 0.131 -0.601", "H -0.285 -2.871 -2.069", "H 3.119 -2.834 -1.832", "H 1.708 -3.505 -3.656", "H 2.298 -1.199 -3.377", "H -0.051 -2.129 1.866", "H 3.296 -2.154 1.339", "H 2.571 -0.025 2.156", "H 2.072 -2.013 3.399", "H -2.073 -1.720 0.735", "H -1.492 -4.597 -1.172", "H -3.150 -4.345 0.579", "H -0.797 -4.399 1.158", "H -1.794 0.575 0.480", "H -2.196 0.826 1.966", "H -0.154 3.033 -1.003", "H -0.014 1.162 -0.788", "H 2.146 3.545 -0.311", "H 2.369 1.794 -0.086", "H 0.548 1.801 1.649", "H 1.989 2.748 2.065", "H -0.064 3.938 2.548", "H 0.738 4.736 1.373", "H 0.947 2.279 -1.954", "H -3.299 0.471 -2.071", "H -2.465 2.671 0.582", "H -1.373 3.756 0.762", "H -2.223 -1.905 -0.866", "H -1.813 0.115 -1.796"], "the products' complex": ["F -0.400 0.059 -2.665", "Si -1.130 -0.237 -1.217", "N -1.470 1.275 -0.470", "Si -2.842 2.297 -0.725", "N -2.629 -0.892 -1.761", "Si -3.204 -1.151 -3.371", "N -1.365 -1.101 2.424", "Si -2.131 0.392 2.876", "O 3.965 -1.635 -0.758", "N 1.943 -0.312 1.097", "C 2.140 1.158 1.019", "C 2.386 1.642 -0.403", "N 3.651 1.134 -0.950", "O -0.185 -1.151 -0.334", "O 1.128 -1.272 3.680", "O 1.529 -2.774 -1.535", "H -0.750 1.656 0.144", "H -4.118 1.654 -0.318", "H -2.996 2.689 -2.152", "H -2.650 3.526 0.086", "H -3.264 -1.203 -1.025", "H -4.595 -1.660 -3.281", "H -3.200 0.104 -4.168", "H -2.387 -2.142 -4.123", "H -1.895 -1.949 2.630", "H -3.373 0.728 2.132", "H -2.485 0.286 4.315", "H -1.156 1.492 2.689", "H 3.136 -2.033 -1.112", "H 3.877 -0.654 -0.921", "H 1.780 -0.618 2.078", "H 2.758 -0.828 0.732", "H 1.232 1.631 1.419", "H 2.982 1.427 1.673", "H 2.345 2.746 -0.384", "H 1.568 1.305 -1.057", "H 4.442 1.553 -0.454", "H 3.746 1.423 -1.926", "H -1.006 -1.161 1.458", "H 1.096 -0.620 0.527", "H 1.147 -0.633 4.408", "H 0.194 -1.234 3.325", "H 1.343 -2.744 -2.485", "H 0.843 -2.170 -1.115"], "saddle 5": ["F -1.779 0.656 1.722", "Si -0.072 0.935 1.214", "N 0.188 1.620 2.787", "Si -0.995 2.021 3.971", "N -0.029 -0.897 0.982", "Si -0.996 -1.934 2.053", "N -0.714 1.795 -0.154", "Si -2.362 2.128 -0.510", "O 1.604 1.107 0.777", "N 1.474 -2.880 -1.472", "C 0.378 -3.096 -2.429", "C -0.971 -2.663 -1.878", "N -0.982 -1.255 -1.432", "O 1.681 2.204 -2.610", "O 2.335 -0.311 -1.489", "O 2.343 3.517 -0.162", "H 1.142 1.909 2.992", "H -2.061 2.932 3.474", "H -0.283 2.738 5.067", "H -1.672 0.850 4.588", "H 0.940 -1.228 0.944", "H -2.371 -2.048 1.525", "H -0.360 -3.275 2.006", "H -0.994 -1.458 3.451", "H -0.035 2.147 -0.826", "H -3.068 2.921 0.530", "H -2.384 2.932 -1.765", "H -3.184 0.912 -0.767", "H 1.880 0.604 -0.022", "H -0.439 -1.065 -0.172", "H 2.317 -3.353 -1.807", "H 1.252 -3.312 -0.572", "H 0.287 -4.155 -2.730", "H 0.603 -2.519 -3.343", "H -1.732 -2.830 -2.657", "H -1.244 -3.293 -1.015", "H -0.521 -0.646 -2.114", "H -1.945 -0.920 -1.355", "H 1.843 1.288 -2.299", "H 1.926 2.756 -1.837", "H 3.296 -0.392 -1.575", "H 1.989 -1.266 -1.441", "H 1.657 4.159 0.073", "H 2.058 2.666 0.275"], "intermediate 4": ["F 0.520 2.661 -0.716", "Si 0.727 0.960 -0.411", "N 0.967 -0.997 -0.064", "Si 2.569 -1.753 0.109", "N 1.505 1.345 1.092", "Si 1.804 2.932 1.697", "N 1.561 0.815 -1.928", "Si 1.872 2.092 -3.043", "O -0.293 -2.139 -2.513", "N -0.371 -1.319 2.443", "C -1.544 -2.203 2.441", "C -2.688 -1.648 1.604", "N -2.310 -1.450 0.195", "O -0.939 0.752 -0.415", "O -1.787 0.176 -2.968", "O -2.286 2.471 1.244", "H 0.422 -1.176 0.831", "H 3.246 -1.145 1.274", "H 3.348 -1.530 -1.127", "H 2.389 -3.206 0.334", "H 1.776 0.596 1.724", "H 2.500 2.769 3.003", "H 0.571 3.726 1.954", "H 2.683 3.750 0.822", "H 1.845 -0.106 -2.252", "H 2.613 1.491 -4.188", "H 0.646 2.725 -3.600", "H 2.719 3.178 -2.486", "H -0.926 -2.858 -2.373", "H -0.847 -1.358 -2.751", "H 0.337 -1.681 3.084", "H -0.626 -0.393 2.793", "H -1.235 -3.181 2.034", "H -1.934 -2.388 3.459", "H -3.546 -2.335 1.707", "H -3.005 -0.673 2.013", "H -1.929 -2.317 -0.193", "H -1.371 -0.133 -0.134", "H -3.144 -1.242 -0.357", "H 0.454 -1.483 -0.823", "H -1.504 0.540 -2.094", "H -1.382 0.760 -3.627", "H -1.621 3.092 1.576", "H -1.785 1.881 0.629"], "saddle 6": ["F -0.837 -1.599 -2.606", "Si -0.779 -1.147 -0.999", "N 0.569 -2.107 -0.551", "Si 1.701 -2.862 -1.614", "N -2.383 -1.631 -0.614", "Si -3.494 -2.459 -1.645", "N -0.496 0.543 -1.167", "Si -1.434 1.686 -2.053", "O -1.390 -3.117 2.473", "N 2.346 2.728 0.003", "C 3.290 1.825 0.686", "C 2.629 0.491 1.019", "N 1.566 0.565 2.036", "O -0.114 3.345 1.041", "O -2.128 1.649 1.793", "O -0.734 -0.689 1.387", "H 0.772 -2.203 0.441", "H 2.250 -1.908 -2.614", "H 2.819 -3.376 -0.783", "H 1.126 -4.004 -2.373", "H -2.712 -1.450 0.331", "H -3.884 -1.662 -2.838", "H -4.719 -2.730 -0.848", "H -2.961 -3.755 -2.142", "H 0.081 0.959 -0.438", "H -0.579 2.829 -2.464", "H -2.580 2.249 -1.285", "H -1.991 1.025 -3.258", "H -1.610 -3.650 1.694", "H -1.163 -2.230 2.101", "H 2.133 2.361 -0.928", "H 2.784 3.639 -0.150", "H 4.188 1.630 0.070", "H 3.630 2.316 1.613", "H 2.209 0.067 0.091", "H 3.393 -0.221 1.367", "H 1.090 1.469 1.986", "H 1.966 0.507 2.973", "H 0.804 3.107 0.687", "H 0.038 4.033 1.704", "H -2.828 1.775 1.135", "H -1.401 2.258 1.507", "H 0.172 -0.333 1.677", "H -1.337 0.077 1.551"]}, "run_times": ["search by a learned potential (OrbMol-v2) plus a model of solvation (44 atoms): 1,755 s on 32 vCPUs (AMD EPYC).", "convergence of saddles, with the descents to their ends, by B3LYP-D4 in C-PCM water, in PySCF, 8 runs (44 atoms): 1,071 to 5,123 s each on 16 vCPUs (AMD EPYC, Intel Xeon).", "relaxation of the lowest candidates by B3LYP-D4 in C-PCM water, in PySCF, 6 runs (44 atoms): 863 to 1,810 s each on 16 vCPUs (AMD EPYC, Intel Xeon).", "vibrations by B3LYP-D4 in C-PCM water, in PySCF, 24 runs (44 atoms): 982 to 2,117 s each on 32 vCPUs (AMD EPYC, Intel Xeon).", "def2-TZVPD single points in PySCF, in four functionals in SMD water, and in ωB97M-V also in C-PCM and a vacuum, 15 runs (44 atoms): 713 to 1,475 s each on 16 vCPUs (AMD EPYC, Intel Xeon).", "search by a learned potential (OrbMol-v2) plus a model of solvation, 3 runs (16 to 24 atoms): 163 to 1,442 s each on 16 vCPUs (AMD EPYC, Intel Xeon).", "relaxation of the lowest candidates by B3LYP-D4 in C-PCM water, in PySCF, 2 runs (20 to 24 atoms): 279 to 288 s each on 8 vCPUs (AMD EPYC, Intel Xeon).", "vibrations by B3LYP-D4 in C-PCM water, in PySCF, 3 runs (16 to 24 atoms): 175 to 399 s each on 16 vCPUs (AMD EPYC).", "search by a learned potential (OrbMol-v2) plus a model of solvation, 2 runs (3 to 7 atoms): 10 to 22 s each on 4 vCPUs (AMD EPYC).", "relaxation of the lowest candidates by B3LYP-D4 in C-PCM water, in PySCF, 3 runs (3 to 16 atoms): 17 to 262 s each on 4 vCPUs (AMD EPYC, Intel Xeon).", "vibrations by B3LYP-D4 in C-PCM water, in PySCF, 2 runs (3 to 7 atoms): 7 to 32 s each on 4 vCPUs (AMD EPYC).", "def2-TZVPD single points in PySCF, in four functionals in SMD water, and in ωB97M-V also in C-PCM and a vacuum, 5 runs (3 to 24 atoms): 18 to 461 s each on 4 vCPUs (AMD EPYC)."]}